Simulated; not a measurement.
{"series": "S_W in monolayer WS₂", "what_changes": "the biaxial strain", "about": "These values are gathered from the members' own records, and the series may have further members that aren't given here. A pair of members is compared in the methods that have both. The methods disagree on it if two put it in opposite orders, each by more than any stated margin, and it's otherwise too close to tell if one is within that margin. Signs are counted likewise. A percentage is null where the mean size is within the margin. Agreement between methods doesn't show that they're right.", "quantities": [{"quantity": "the neutral defect's formation energy, with every element from its own phase, in eV", "methods_and_checks": ["Plane-wave DFT, of single defects or pairs in free-standing monolayers, in cells of 72 to 252 sites at Γ, with no spin–orbit coupling. Each charge's lowest shape and spin was searched for, and charged cells are corrected to a lone defect. HSE06, r²SCAN+rVV10 and rev-vdW-DF2 are relaxed on their own lattices. The screened hybrid, whose exact exchange follows the sheet's screening, is a single point on HSE06's structure. X_Y is X on a site of Y, v a vacancy, ad an adatom and i an interstitial. The levels missed their lab check, by about 15% of the gap against 12 that were measured on substrates, and ordered those no better than chance. HSE06's type of doping was right in 24 of 26 cases. No formation energy was checked against a measurement."], "members": [{"member": "-2%", "HSE06": 7.43, "r²SCAN+rVV10": 6.8, "rev-vdW-DF2": 6.35}, {"member": "0%", "HSE06": 6.94, "r²SCAN+rVV10": 6.32, "rev-vdW-DF2": 5.91}, {"member": "+2%", "HSE06": 6.35, "r²SCAN+rVV10": 5.75, "rev-vdW-DF2": 5.38}, {"member": "+4%", "HSE06": 5.66, "r²SCAN+rVV10": 5.08, "rev-vdW-DF2": 4.77}], "agreement": {"margin": 0.1, "all methods": {"on_each_member's_sign": {"agree": 4, "disagree": 0}, "on_each_pair's_order": {"agree": 6, "disagree": 0}}, "r²SCAN+rVV10 against HSE06": {"on_each_member's_sign": {"agree": 4, "disagree": 0}, "on_each_pair's_order": {"agree": 6, "disagree": 0}, "mean_difference": -0.607, "mean_absolute_difference_as_percent_of_the_mean_size": 9.2, "mean_absolute_difference_in_changes_between_members_as_percent_of_their_mean_size": 2.9}, "rev-vdW-DF2 against HSE06": {"on_each_member's_sign": {"agree": 4, "disagree": 0}, "on_each_pair's_order": {"agree": 6, "disagree": 0}, "mean_difference": -0.993, "mean_absolute_difference_as_percent_of_the_mean_size": 15.0, "mean_absolute_difference_in_changes_between_members_as_percent_of_their_mean_size": 10.7}}}, {"quantity": "the (+1/0) level, in eV above the middle of each method's own gap", "methods_and_checks": ["Plane-wave DFT, of single defects or pairs in free-standing monolayers, in cells of 72 to 252 sites at Γ, with no spin–orbit coupling. Each charge's lowest shape and spin was searched for, and charged cells are corrected to a lone defect. HSE06, r²SCAN+rVV10 and rev-vdW-DF2 are relaxed on their own lattices. The screened hybrid, whose exact exchange follows the sheet's screening, is a single point on HSE06's structure. X_Y is X on a site of Y, v a vacancy, ad an adatom and i an interstitial. The levels missed their lab check, by about 15% of the gap against 12 that were measured on substrates, and ordered those no better than chance. HSE06's type of doping was right in 24 of 26 cases. No formation energy was checked against a measurement."], "members": [{"member": "-2%", "note": "HSE06's gap is 2.55 eV.", "HSE06": -1.04, "screened hybrid": -1.01, "r²SCAN+rVV10": -0.99, "rev-vdW-DF2": -0.99}, {"member": "0%", "note": "HSE06's gap is 2.36 eV.", "HSE06": -0.95, "screened hybrid": -0.94, "r²SCAN+rVV10": -0.94, "rev-vdW-DF2": -0.99}, {"member": "+2%", "note": "HSE06's gap is 1.87 eV.", "HSE06": -0.89, "screened hybrid": -0.89, "r²SCAN+rVV10": -0.92, "rev-vdW-DF2": -0.94}, {"member": "+4%", "note": "HSE06's gap is 1.38 eV.", "HSE06": -0.89, "screened hybrid": -0.9, "r²SCAN+rVV10": -0.94}], "agreement": {"margin": 0.1, "all methods": {"on_each_member's_sign": {"agree": 4, "disagree": 0}, "on_each_pair's_order": {"agree": 0, "disagree": 0, "too_close_to_tell": 6}}, "screened hybrid against HSE06": {"on_each_member's_sign": {"agree": 4, "disagree": 0}, "on_each_pair's_order": {"agree": 2, "disagree": 0, "too_close_to_tell": 4}, "mean_difference": 0.0075, "mean_absolute_difference_as_percent_of_the_mean_size": 1.3, "mean_absolute_difference_in_changes_between_members_as_percent_of_their_mean_size": null}, "r²SCAN+rVV10 against HSE06": {"on_each_member's_sign": {"agree": 4, "disagree": 0}, "on_each_pair's_order": {"agree": 0, "disagree": 0, "too_close_to_tell": 6}, "mean_difference": -0.005, "mean_absolute_difference_as_percent_of_the_mean_size": 3.7, "mean_absolute_difference_in_changes_between_members_as_percent_of_their_mean_size": null}, "rev-vdW-DF2 against HSE06": {"on_each_member's_sign": {"agree": 3, "disagree": 0}, "on_each_pair's_order": {"agree": 0, "disagree": 0, "too_close_to_tell": 3}, "mean_difference": -0.0133, "mean_absolute_difference_as_percent_of_the_mean_size": 4.9, "mean_absolute_difference_in_changes_between_members_as_percent_of_their_mean_size": 66.7}}}, {"quantity": "the (0/-1) level, in eV above the middle of each method's own gap", "methods_and_checks": ["Plane-wave DFT, of single defects or pairs in free-standing monolayers, in cells of 72 to 252 sites at Γ, with no spin–orbit coupling. Each charge's lowest shape and spin was searched for, and charged cells are corrected to a lone defect. HSE06, r²SCAN+rVV10 and rev-vdW-DF2 are relaxed on their own lattices. The screened hybrid, whose exact exchange follows the sheet's screening, is a single point on HSE06's structure. X_Y is X on a site of Y, v a vacancy, ad an adatom and i an interstitial. The levels missed their lab check, by about 15% of the gap against 12 that were measured on substrates, and ordered those no better than chance. HSE06's type of doping was right in 24 of 26 cases. No formation energy was checked against a measurement."], "members": [{"member": "-2%", "note": "HSE06's gap is 2.55 eV.", "HSE06": 0.26, "screened hybrid": 0.28, "r²SCAN+rVV10": 0.33, "rev-vdW-DF2": 0.39}, {"member": "0%", "note": "HSE06's gap is 2.36 eV.", "HSE06": 0.44, "screened hybrid": 0.45, "r²SCAN+rVV10": 0.48, "rev-vdW-DF2": 0.47}, {"member": "+2%", "note": "HSE06's gap is 1.87 eV.", "HSE06": 0.58, "screened hybrid": 0.58, "r²SCAN+rVV10": 0.57, "rev-vdW-DF2": 0.6}, {"member": "+4%", "note": "HSE06's gap is 1.38 eV.", "HSE06": 0.64, "screened hybrid": 0.64, "r²SCAN+rVV10": 0.61, "rev-vdW-DF2": 0.63}], "agreement": {"margin": 0.1, "all methods": {"on_each_member's_sign": {"agree": 4, "disagree": 0}, "on_each_pair's_order": {"agree": 3, "disagree": 0, "too_close_to_tell": 3}}, "screened hybrid against HSE06": {"on_each_member's_sign": {"agree": 4, "disagree": 0}, "on_each_pair's_order": {"agree": 5, "disagree": 0, "too_close_to_tell": 1}, "mean_difference": 0.0075, "mean_absolute_difference_as_percent_of_the_mean_size": 1.6, "mean_absolute_difference_in_changes_between_members_as_percent_of_their_mean_size": 5.5}, "r²SCAN+rVV10 against HSE06": {"on_each_member's_sign": {"agree": 4, "disagree": 0}, "on_each_pair's_order": {"agree": 4, "disagree": 0, "too_close_to_tell": 2}, "mean_difference": 0.0175, "mean_absolute_difference_as_percent_of_the_mean_size": 7.8, "mean_absolute_difference_in_changes_between_members_as_percent_of_their_mean_size": 27.3}, "rev-vdW-DF2 against HSE06": {"on_each_member's_sign": {"agree": 4, "disagree": 0}, "on_each_pair's_order": {"agree": 4, "disagree": 0, "too_close_to_tell": 2}, "mean_difference": 0.0425, "mean_absolute_difference_as_percent_of_the_mean_size": 9.9, "mean_absolute_difference_in_changes_between_members_as_percent_of_their_mean_size": 33.6}}}]}